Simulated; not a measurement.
{"formula": "Zn3MoN4", "space_group": "Pmn2_1", "property": "vacancy", "of": {"defect": "Mo vacancy", "charge": 0}, "method": {"name": "r²SCAN supercell, relaxed in a fixed cell", "program": "dft", "known_error": "In 25 pure metals the vacancy's energy was 0.3 eV from the measured one on average and up to 1.1 eV off, and five vacancies other than O's in compounds with a gap were 0.2 to 1.1 eV too low; no alloy or metallic compound was checked, and of magnetic compounds only two oxides, whose O vacancies were 0.3 and 0.9 eV too high."}, "notes": ["It is in a supercell of 64 atoms that repeats every 10.1 Å.", "In the compound the chemical potential of Mo is at most its element's, and wherever it is lower, the vacancy costs less by as much.", "Only the neutral defect was calculated, though in a crystal with a gap a charged one may cost less.", "The remaining notes are on the crystal's structure and ground state.", "The gap in r²SCAN is typically 20 to 30% too narrow, by our tests."], "caution": "Some of these results are doubtful; see the notes after them.", "values": {"formation_energy_with_its_atom_put_in_its_element_eV": 7.19, "element_as": "bcc Mo (space group Im-3m)", "change_of_net_moment_muB": 0.0}, "structure": {"cell": {"a": 6.499, "b": 5.622, "c": 5.297}, "sites": [["Zn", "2a", 0, 0.1669, 0], ["Zn", "4b", 0.2486, 0.3323, 0.4989], ["Mo", "2a", 0, 0.8299, 0.5001], ["N", "2a", 0, 0.1429, 0.6163], ["N", "2a", 0, 0.8289, 0.1505], ["N", "4b", 0.2368, 0.6735, 0.6158]], "relaxed_in": "r²SCAN", "starting_structure": "a calculated one from the Materials Project"}, "ground_state": {"method": "r²SCAN", "program": "dft", "energy_above_hull_meV_per_atom": 0, "magnetic_order": "none"}, "notes_on_the_results": {"notes": ["With no atom moved, it would take 14.88 eV in a run without spin, and perhaps far less with spin.", "Relaxing moves the nearest atoms: 4 N by 0.38 to 1.29 Å inwards. That counts only the distance from the site, and the whole move is up to 2.41 Å. The distances that shorten by 0.4 Å or more, to under 3.6 Å, are 3 N–N from 3.03 to 1.36 Å, 3 Zn–Zn from 3.25 to 2.75 Å, 3 N–Zn from 4.87 to 2.85 Å, 6 N–Zn from 3.73 to 3.14 Å, 3 N–N from 3.06 to 2.35 Å and 1 N–N from 5.30 to 2.91 Å.", "The crystal's gap in r²SCAN is 2.46 eV, and the vacancy leaves 2.0 electrons in it, about 0.5 eV above the valence band, and 2.0 empty states in it, about 2.1 eV above the valence band.", "A learned potential (PET-OMat) gave DFT its first guess. It also pushed the atoms around this vacancy to look for other minima, and the lowest that it reached in that way led DFT to the form that counts. Such a search can miss a still lower one. Nine further starting structures for DFT had a new bond or two between the vacancy's anions, or one anion moved into the empty site. Those gave no clearly lower form. Also relaxed: the same site from a starting structure with bonded anions, 0.58 eV higher (its largest move is N's 1.99 Å, its shortest new contact is N–N at 1.50 Å and its highest filled level lies about 1.2 eV above the valence band); the same site from a starting structure with an anion in the empty site, 0.70 eV higher (its largest move is N's 1.94 Å, its shortest new contact is N–N at 1.50 Å and its highest filled level lies about 1.2 eV above the valence band); the same site from a starting structure with bonded anions, 0.72 eV higher (its largest move is N's 1.98 Å, its shortest new contact is N–N at 1.49 Å and its highest filled level lies about 1.2 eV above the valence band); the same site from a starting structure with bonded anions, 1.01 eV higher; the same site from a starting structure with bonded anions, 2.07 eV higher; the same site from a starting structure with bonded anions, 3.05 eV higher; the same site from a starting structure with bonded anions, 3.61 eV higher; the same site from the undistorted crystal, 5.16 eV higher."]}, "run_times": {"this_property": ["The learned potential PET-OMat, relaxations of a supercell with a vacancy (63 atoms, 1 defect position): 2.6 min on 16 vCPUs (AMD EPYC).", "r²SCAN relaxation in a fixed cell, 13 runs (2×2×2 k-mesh): from 15 s (63 atoms, 5 steps) to 83 s (63 atoms, 20 steps) on 16 vCPUs (AMD EPYC), summing to 8.0 min.", "r²SCAN single point, 23 runs (63 atoms): from 19 s to 33 s (both of those: 2×2×2 k-mesh, spin-polarised) on 16 vCPUs (AMD EPYC), summing to 9.8 min.", "r²SCAN single point (63 atoms, 2×2×2 k-mesh): 30 s on 4 vCPUs (AMD EPYC).", "r²SCAN single point, 2 runs (16 atoms): 9 s (32 k-points) and 15 s (108 k-points) on 4 vCPUs (Intel Xeon).", "Together these used 5.5 vCPU-hours.", "Its runs, timed or not, include those on the perfect crystal, but not any shared ones behind its element's energy."]}}